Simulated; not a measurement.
{"formula": "Mn3Ni3As2P", "space_group": "P-62m", "property": "magnetic moments under pressure", "method": {"name": "r²SCAN, from cells of slightly less and more volume with the shape and atoms relaxed, at 0 K", "program": "dft", "known_error": "In our tests of r²SCAN on three strongly magnetic metals, the net moment's fall with pressure was within 12% of the measured one in two of them, but three times too small in YFe₂, and in 29 crystals whose d ln m/d ln V was 1 or more, another meta-GGA found no magnetic order in half, and typically differed by a factor of two in the rest."}, "notes": ["r²SCAN can give V, Cr or Mn moments that are too large, or that the real metal lacks, and may then make it far too soft. In one test, on ten metals in which a third or more of the atoms were of those elements and had at least 1 μB, three bulk moduli were 24 to 43% below the measured ones, and the rest within 18%.", "The remaining notes are on the crystal's structure and ground state.", "r²SCAN can give a metal moments that are too large, or that the real one lacks, and can choose the wrong order.", "r²SCAN's large moments on Mn made several metals' volumes over 5% too large in our tests."], "caution": "The crystal's structure or ground state is in some doubt; see the notes after the results.", "values": {"log_moment_slope_with_log_volume": 0.89, "hydrostatic_bulk_modulus_GPa": 120}, "structure": {"cell": {"a": 6.108, "c": 3.648}, "sites": [["Mn", "3f", 0.4008, 0, 0], ["Ni", "3g", 0.7597, 0, 0.5], ["As", "2d", "1/3", "2/3", 0.5], ["P", "1a", 0, 0, 0]], "relaxed_in": "r²SCAN", "starting_structure": "a calculated one from the Open Quantum Materials Database"}, "ground_state": {"method": "r²SCAN", "program": "dft", "energy_above_hull_meV_per_atom": 14, "magnetic_order": "antiferromagnetic"}, "notes_on_the_results": {"notes": ["With 2% less and more volume (steps of 0.02 in ln V), and the shape and atoms relaxed, in the same magnetic order, the pressure changes by +2.51 and −2.30 GPa, which is a bulk modulus of 120 GPa. Each 1% of volume changes a by 0.30% and c by 0.39%.", "The integral of the spin density's size, which is 1.43 μB per atom, changes by −1.79% when squeezed and by +1.77% when stretched, so d ln m/d ln V is 0.89.", "The remaining notes are on the crystal's structure and ground state.", "A non-collinear magnetic order, of which none was calculated, is likely to be lower."]}, "run_times": {"this_property": ["r²SCAN relaxation in a fixed cell, 6 runs (18 atoms, 360 k-points, spin-polarised): from 5.2 min (4 steps) to 11 min (3 steps) on 16 vCPUs, summing to 52 min."]}}